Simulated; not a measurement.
{"formula": "V5RhPd4", "space_group": "P4/mmm", "property": "Bader charges", "method": {"name": "r²SCAN, with Bader's analysis of the density", "program": "our DFT code", "known_error": "In our tests on over 100 crystals, our DFT code's and VASP's mean charges of an element differed by 0.01 e in the median, and by about 0.3 e at most, in perchlorates, where our DFT code's match a calculation with all the electrons."}, "notes": ["A Bader charge is not an oxidation state: in a salt it's usually smaller, and in an alloy it also counts how the atoms share the space.", "Our own script averages the atoms' charges, and gives any maximum of the density on a bond between two like atoms of a non-metal or metalloid to those atoms.", "Electrons between the atoms, as in an electride, count as an atom's unless the density has a maximum there.", "The remaining notes are on the crystal's structure and ground state.", "r²SCAN can give a metal moments that are too large, or that the real one lacks, and can choose the wrong order."], "structure": {"cell": {"a": 2.711, "c": 19.167}, "sites": [["V", "1a", 0, 0, 0], ["V", "2g", 0, 0, 0.2022], ["V", "2g", 0, 0, 0.4055], ["Rh", "1d", 0.5, 0.5, 0.5], ["Pd", "2h", 0.5, 0.5, 0.1012], ["Pd", "2h", 0.5, 0.5, 0.3032]], "relaxed_in": "r²SCAN", "starting_structure": "a calculated one from the Alexandria database"}, "values": {"mean_charges_e": {"V": 0.97, "Rh": -1.07, "Pd": -0.94}, "mean_basin_volumes_Å3": {"V": 10.7, "Rh": 17.1, "Pd": 17.6}}, "ground_state": {"method": "r²SCAN", "program": "our DFT code", "energy_above_hull_meV_per_atom": 73, "magnetic_order": "antiferromagnetic"}, "run_times": {"this_property": ["Our DFT code, r²SCAN single point with Bader charges (20 atoms, 392 k-points, spin-polarised): 39 s on 16 vCPUs (AMD EPYC)."]}}